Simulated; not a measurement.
{"formula": "C6H12O14P2Zn", "space_group": "P-1", "property": "relaxed structure and formation energy", "method": {"name": "r²SCAN+rVV10", "program": "dft", "known_error": "On molecular and organic crystals with hydrogen in our tests, none with a Hubbard U, it put 14 formation energies 0.1 eV per atom below their measured enthalpies, and made volumes 5% too small, on average. Its competing phases and elements may have used any of our builds. Put on one zero, their energies agreed within 0.13 meV per atom in nine of ten, but about one magnetic run in fifty ended in another state."}, "notes": ["The hull is built from a list of measured and predicted phases of these elements, in the same method. Most of those were relaxed by a learned potential and then loosely by DFT, which in a few left the potential's cell as it was.", "The formation energy leaves out zero-point energy, which matters with so much hydrogen.", "An organic compound can lie far above the hull and still keep, since its bonds change only over high barriers.", "The groups are judged by their atoms' distances, and leave out bonds to metals.", "A label such as H1 counts that element's sites, in the structure's order.", "Our list of phases has no other structure of this formula, so none was compared.", "The gap in r²SCAN+rVV10 is typically 20 to 30% too narrow, by our tests."], "values": {"formation_energy_eV_per_atom": -1.132, "energy_above_hull_meV_per_atom": 133, "cohesive_energy_eV_per_atom": 4.65, "band_gap_eV": 3.73, "gap_is_direct": true, "least_direct_gap_eV": 3.73, "density_g_per_cm3": 2.3, "volume_Å3_per_atom": 8.99, "magnetic_order": "none", "covalent_groups_of_non_metals_per_formula_unit": {"C3H4O6P": 2, "H2O": 2}, "dimensions_of_bonding": 1, "is_polar": false, "nearest_neighbours_Å": {"H–O": 0.97, "H–C": 1.08, "C–O": 1.23, "C–C": 1.33, "P–O": 1.48, "Zn–O": 2.02}, "neighbours": {"Zn": "6 O (2 at 2.02, 2 at 2.06 and 2 at 2.16 Å) [ZnO₆ octahedron]", "H1 and H3": "1 C at 1.08 Å", "H2": "1 O at 0.97 Å, facing 1 O at 2.16 Å (O–H···O 145°)", "H4, H5 and H6": "1 O at 1.00 to 1.01 Å, facing 1 O at 1.59 to 1.66 Å (O–H···O 174 to 177°)", "C1": "2 C at 1.33 and 1.48 Å and 1 O at 1.37 Å", "C2": "2 H at 1.08 Å (118° apart) and 1 C at 1.33 Å", "C3": "2 O at 1.23 and 1.31 Å (124° apart) and 1 C at 1.48 Å", "P": "4 O at 1.48 to 1.63 Å", "O1": "1 C at 1.37 Å and 1 P at 1.63 Å (C–O–P 122°)", "O2 and O3": "1 P at 1.48 to 1.51 Å and 1 Zn at 2.02 to 2.06 Å (P–O–Zn 133 to 176°)", "O4": "2 H at 0.97 and 1.00 Å (106° apart) and 1 Zn at 2.16 Å", "O5": "1 H at 1.01 Å and 1 C at 1.31 Å", "O6": "1 C at 1.23 Å", "O7": "1 H at 1.00 Å and 1 P at 1.57 Å"}, "lowest_mixture_of_other_formulas": [{"formula": "Zn(H2PO4)2·2H2O", "space_group": "P2_1/c", "share_of_atoms": 0.6, "formation_energy_eV_per_atom": -1.606, "structure_is_from": "the Materials Project"}, {"formula": "H2O", "space_group": "R-3", "share_of_atoms": 0.171, "formation_energy_eV_per_atom": -1.067, "structure_is_from": "the Materials Project"}, {"formula": "C", "share_of_atoms": 0.143}, {"formula": "CO2", "space_group": "Pa-3", "share_of_atoms": 0.086, "formation_energy_eV_per_atom": -1.384, "structure_is_from": "the Materials Project"}], "energy_above_that_mixture_meV_per_atom": 133}, "measured": ["Measured at an unlisted temperature: a = 5.184 Å, b = 5.341 Å, c = 12.124 Å, α = 84.69°, β = 86.72° and γ = 86.36° (Lis, Acta Crystallographica C, 1992; COD 2000994). The relaxed volume is 5.5% smaller. In the measured cell, the relaxed fractional coordinates put every atom within 0.24 Å of its measured place.", "Measured: volume 9.52 Å³/atom (diffraction)."], "structure": {"cell": {"a": 5.066, "b": 5.31, "c": 11.747, "alpha": 86.73, "beta": 88.59, "gamma": 86.29}, "sites": [["Zn", "1a", 0, 0, 0], ["H", "2i", 0.0571, 0.9942, 0.3998], ["H", "2i", 0.2112, 0.1564, 0.7982], ["H", "2i", 0.2983, 0.0616, 0.2826], ["H", "2i", 0.3796, 0.7568, 0.8346], ["H", "2i", 0.4385, 0.1254, 0.8879], ["H", "2i", 0.4499, 0.3049, 0.5545], ["C", "2i", -0.0174, 0.6423, 0.6751], ["C", "2i", 0.1328, 0.1252, 0.3355], ["C", "2i", 0.2102, 0.5696, 0.5992], ["P", "2i", 0.2674, 0.4942, 0.1348], ["O", "2i", 0.0861, 0.5485, 0.2485], ["O", "2i", 0.1603, 0.2888, 0.0732], ["O", "2i", 0.2801, 0.7552, 0.078], ["O", "2i", 0.281, 0.045, 0.8605], ["O", "2i", 0.2964, 0.3313, 0.6101], ["O", "2i", 0.3036, 0.7259, 0.5309], ["O", "2i", 0.4504, 0.5826, 0.8177]], "relaxed_in": "r²SCAN+rVV10", "before_relaxation": {"source": "a measured one from the Crystallography Open Database", "space_group": "P-1", "cell": {"a": 5.184, "b": 5.341, "c": 12.124, "alpha": 84.69, "beta": 86.72, "gamma": 86.36}, "sites": [["Zn", "1a", 0, 0, 0], ["H", "2i", 0.027, 0.973, 0.398], ["H", "2i", 0.22, 0.147, 0.801], ["H", "2i", 0.269, 0.046, 0.284], ["H", "2i", 0.4, 0.743, 0.85], ["H", "2i", 0.451, 0.129, 0.886], ["H", "2i", 0.465, 0.329, 0.568], ["C", "2i", 0.0087, 0.6653, 0.68], ["C", "2i", 0.0968, 0.1032, 0.3313], ["C", "2i", 0.2277, 0.5851, 0.6041], ["P", "2i", 0.2459, 0.4818, 0.1335], ["O", "2i", 0.0612, 0.527, 0.2425], ["O", "2i", 0.1522, 0.2782, 0.0748], ["O", "2i", 0.2603, 0.7427, 0.0776], ["O", "2i", 0.2943, 0.0571, 0.8658], ["O", "2i", 0.3075, 0.3549, 0.6138], ["O", "2i", 0.3203, 0.7491, 0.5355], ["O", "2i", 0.483, 0.595, 0.8194]]}}, "notes_on_the_results": {"notes": ["DFT reaches this structure both by itself and after a learned potential has taken the relaxation's first steps. No distortion of lower symmetry was looked for, except any that an order of spins or orbitals brings, so the crystal may be unstable against one.", "Its volume ends 6% smaller than in the measured structure from which it began. The calculation leaves out thermal and zero-point expansion.", "Through its 6 O, Zn shares corners with 4 P. Through its 4 O, P shares corners with 2 Zn. That count leaves out C.", "The strongest bonds, judged by their lengths, form chains, and the shortest contact between those is H–O at 1.59 Å. Between atoms other than H it is O–O at 2.60 Å.", "The formation energy is relative to hcp Zn, H₂ molecules, graphite, black P (measured enthalpies usually start from red P or else from white P, which lies higher) and O₂ molecules.", "The relaxed crystal is itself among the listed phases, and the Materials Project or the COD lists a sample in its space group.", "No moments survive from a start with parallel spins.", "The band gap is direct, at the zone-boundary point k = (0.5, 0.5, 0.5). The conduction bands are as low at a point near k = (0.52, 0.37, −0.1), to within 0.01 eV. Here k is in the reciprocal axes of the conventional cell."]}, "run_times": {"relaxation_and_ground_state": ["The learned potential PET-MAD, first guess at the structure, which DFT may not use (35 atoms): 16 s on 4 vCPUs (Intel Xeon).", "r²SCAN+rVV10 single point, 2 runs (35 atoms, 32 k-points, spin-polarised): 11 s each on 16 vCPUs (AMD EPYC).", "r²SCAN+rVV10 relaxation, 3 runs (35 atoms): from 15 s (18 k-points, 12 steps) to 34 s (32 k-points, 16 steps) on 16 vCPUs (AMD EPYC), summing to 65 s.", "r²SCAN+rVV10 single point with band energies, 3 runs (35 atoms, 32 k-points): from 8 s (bands at 15 k-points) to 15 s (bands at 134 k-points) on 16 vCPUs (AMD EPYC), summing to 34 s.", "Together these used 33 vCPU-minutes."]}}